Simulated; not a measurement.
{"series": "Fe on Ga's site in different crystals, at a charge of 0, as a scatterer of heat", "what_changes": "the host, in order of its own conductivity", "about": "These values are gathered from the members' own records, and the series may have further members that aren't given here. A pair of members is compared in the methods that have both. The methods disagree on it if two put it in opposite orders, each by more than any stated margin, and it's otherwise too close to tell if one is within that margin. Signs are counted likewise. A percentage is null where the mean size is within the margin. Agreement between methods doesn't show that they're right.", "quantities": [{"quantity": "the thermal resistivity that 1e20 defects per cm³ add at 300 K, in m K/kW", "methods_and_checks": ["Each value is from VASP's force constants in that method, our T-matrix for one defect, and phono3py's Boltzmann equation, with our own sum over the three lowest branches. HSE06 and PBEsol take part of their force constants from r²SCAN, so the three aren't independent. Scattering by free carriers is left out, and for dopants that give them the measured added resistivity is typically four times r²SCAN's. For other impurities r²SCAN's is typically off by a factor of 1.6, either way. Both missed our pass mark of 1.5. Defects nearly always lower the conductivity, so the tally of signs says little here."], "members": [{"member": "α-Ga2O3", "r²SCAN": 0.275, "HSE06": 0.321, "PBEsol": 0.339}, {"member": "β-Ga2O3", "note": "It's at 4i (0.3412, 0, 0.1853).", "r²SCAN": 0.312, "HSE06": 0.32, "PBEsol": 0.47}, {"member": "ordered InGaZnO4", "r²SCAN": 0.271, "HSE06": 0.243, "PBEsol": 0.342}, {"member": "GaAs", "r²SCAN": 4.07, "HSE06": 4.74, "PBEsol": 6.0}, {"member": "GaN", "r²SCAN": 0.461, "HSE06": 0.386, "PBEsol": 0.58}], "agreement": {"all methods": {"on_each_member's_sign": {"agree": 5, "disagree": 0}, "on_each_pair's_order": {"agree": 8, "disagree": 2}}, "HSE06 against r²SCAN": {"on_each_member's_sign": {"agree": 5, "disagree": 0}, "on_each_pair's_order": {"agree": 9, "disagree": 1}, "mean_difference": 0.124, "mean_absolute_difference_as_percent_of_the_mean_size": 15.3, "mean_absolute_difference_in_changes_between_members_as_percent_of_their_mean_size": 20.1}, "PBEsol against r²SCAN": {"on_each_member's_sign": {"agree": 5, "disagree": 0}, "on_each_pair's_order": {"agree": 9, "disagree": 1}, "mean_difference": 0.468, "mean_absolute_difference_as_percent_of_the_mean_size": 43.5, "mean_absolute_difference_in_changes_between_members_as_percent_of_their_mean_size": 49.1}}}, {"quantity": "the fall in the conductivity, as a mean over directions, at 300 K with 1e20 defects per cm³, in per cent", "methods_and_checks": ["Each value is from VASP's force constants in that method, our T-matrix for one defect, and phono3py's Boltzmann equation, with our own sum over the three lowest branches. HSE06 and PBEsol take part of their force constants from r²SCAN, so the three aren't independent. Scattering by free carriers is left out, and for dopants that give them the measured added resistivity is typically four times r²SCAN's. For other impurities r²SCAN's is typically off by a factor of 1.6, either way. Both missed our pass mark of 1.5. Defects nearly always lower the conductivity, so the tally of signs says little here."], "members": [{"member": "α-Ga2O3", "r²SCAN": 0.4, "HSE06": 0.5, "PBEsol": 0.5}, {"member": "β-Ga2O3", "note": "It's at 4i (0.3412, 0, 0.1853).", "r²SCAN": 0.6, "HSE06": 0.5, "PBEsol": 0.8}, {"member": "ordered InGaZnO4", "r²SCAN": 0.7, "HSE06": 0.6, "PBEsol": 0.8}, {"member": "GaAs", "r²SCAN": 14.9, "HSE06": 18.2, "PBEsol": 18.1}, {"member": "GaN", "r²SCAN": 9.8, "HSE06": 8.3, "PBEsol": 11.3}], "agreement": {"margin": 1.0, "all methods": {"on_each_member's_sign": {"agree": 2, "disagree": 0, "too_close_to_tell": 3}, "on_each_pair's_order": {"agree": 7, "disagree": 0, "too_close_to_tell": 3}}, "HSE06 against r²SCAN": {"on_each_member's_sign": {"agree": 2, "disagree": 0, "too_close_to_tell": 3}, "on_each_pair's_order": {"agree": 7, "disagree": 0, "too_close_to_tell": 3}, "mean_difference": 0.34, "mean_absolute_difference_as_percent_of_the_mean_size": 19.3, "mean_absolute_difference_in_changes_between_members_as_percent_of_their_mean_size": 25.7}, "PBEsol against r²SCAN": {"on_each_member's_sign": {"agree": 2, "disagree": 0, "too_close_to_tell": 3}, "on_each_pair's_order": {"agree": 7, "disagree": 0, "too_close_to_tell": 3}, "mean_difference": 1.02, "mean_absolute_difference_as_percent_of_the_mean_size": 19.3, "mean_absolute_difference_in_changes_between_members_as_percent_of_their_mean_size": 19.9}}}, {"quantity": "the guest's mean stiffness against being moved alone, as a change in per cent from that of the atom that it replaces", "methods_and_checks": ["Each value is from VASP's force constants in that method, our T-matrix for one defect, and phono3py's Boltzmann equation, with our own sum over the three lowest branches. HSE06 and PBEsol take part of their force constants from r²SCAN, so the three aren't independent. Scattering by free carriers is left out, and for dopants that give them the measured added resistivity is typically four times r²SCAN's. For other impurities r²SCAN's is typically off by a factor of 1.6, either way. Both missed our pass mark of 1.5."], "members": [{"member": "α-Ga2O3", "r²SCAN": -6.0, "HSE06": -1.0, "PBEsol": -8.0}, {"member": "β-Ga2O3", "note": "It's at 4i (0.3412, 0, 0.1853).", "r²SCAN": -6.0, "HSE06": 0.0, "PBEsol": -6.0}, {"member": "ordered InGaZnO4", "r²SCAN": -9.0, "HSE06": -3.0, "PBEsol": -9.0}, {"member": "GaAs", "r²SCAN": -5.0, "HSE06": -10.0, "PBEsol": 0.0}, {"member": "GaN", "r²SCAN": -7.0, "HSE06": -4.0, "PBEsol": -10.0}], "agreement": {"margin": 2.0, "all methods": {"on_each_member's_sign": {"agree": 2, "disagree": 0, "too_close_to_tell": 3}, "on_each_pair's_order": {"agree": 1, "disagree": 4, "too_close_to_tell": 5}}, "HSE06 against r²SCAN": {"on_each_member's_sign": {"agree": 3, "disagree": 0, "too_close_to_tell": 2}, "on_each_pair's_order": {"agree": 1, "disagree": 1, "too_close_to_tell": 8}, "mean_difference": 3.0, "mean_absolute_difference_as_percent_of_the_mean_size": 75.8, "mean_absolute_difference_in_changes_between_members_as_percent_of_their_mean_size": null}, "PBEsol against r²SCAN": {"on_each_member's_sign": {"agree": 4, "disagree": 0, "too_close_to_tell": 1}, "on_each_pair's_order": {"agree": 2, "disagree": 0, "too_close_to_tell": 8}, "mean_difference": 0.0, "mean_absolute_difference_as_percent_of_the_mean_size": 30.3, "mean_absolute_difference_in_changes_between_members_as_percent_of_their_mean_size": null}}}]}